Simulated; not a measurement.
{"film": "amorphous In–Ga–Zn oxide (In:Ga:Zn = 2:1:2)", "defect": "one added H", "series": "Added H atoms in amorphous In–Ga–Zn oxide (In:Ga:Zn = 2:1:2), from site to site", "method": "Plane-wave PAW DFT in our DFT code, at the one k-point (¼, ¼, ¼) and at the film's own fixed lattice. r²SCAN found the structures, with the middle of a smooth cutoff at 330 eV in the searches and then at 540 eV. HSE06, DD-PBE0 and HISS are single points at those structures, at 510 eV. DD-PBE0 has 1/ε∞ = 0.265 of exact exchange, by the film's calculated ε∞, and HISS is a double range-separated hybrid. An even number of electrons was relaxed without spin, and then tested for a lower magnetic state in r²SCAN, but in the hybrids only at saddles with a narrow gap. \"HSE06, relaxed\" is no single point, but has each structure converged again in HSE06. At each charge DFT relaxed starting structures about the site, and for a full shell that stayed there a learned potential proposed more. The lowest form at the site was taken, which needn't be the lowest in the cell. Where hops were searched, it then settled, step by step, into any lower minimum that it reaches with its electrons kept, either over less than 0.2 eV or, if that minimum is no hop away, by a way no higher than its lowest hop. Values are for the settled form unless they say otherwise. H was searched throughout one sphere, of radius 3.5 Å about an O, so its forms lie at different places. At +1 it's a hydroxyl. At −1 it was searched as H⁻ on metal, and separately as a hydroxyl beside two electrons that metals trap within 4.2 Å of the H, and a level takes the lower of those in each method unless it says otherwise. That second search mostly began by drawing two metals together as the O between them made way. It had no learned potential, hops or settling, so how fast its form arises is unknown, and charge 0 wasn't started from it. A formation energy has the Fermi level at the conduction edge, counts O from ½O₂ and H from ½H₂ at rest, and has Kumagai and Oba's correction for a charge's images. A level (q/q′) is the Fermi level at which those charges tie. Levels are counted from the same method's conduction edge in the perfect cell, with its atoms at rest, so a negative one is in the gap and a positive one in the band. That edge is at Γ, from a 2×2×2 mesh. Electrons that spread over more than a quarter of the atoms are the band's, and give no value. Atoms' shares and charges, lengths and harmonic wavenumbers are r²SCAN's. A free energy adds the ideal gas and three modes for each atom that comes or goes, and no other change in the film's vibrations or edges. To see whether the glass itself had relaxed, each full shell's form was undone, with any missing O put back in the best of up to 25 holes. A form one hop away wasn't, and may include such a gain. It's the end of one of the lowest few hops, and others may end lower. In, Ga and Zn count as bonded to O within 2.65, 2.35 and 2.5 Å, and to H within 2.45, 2.2 and 2.25. A bond to O is broken or made if it passes that by 0.15 Å on both sides. Coordinates are in Å from the O, the vacant site, the H or the middle of two H.", "film's_making": "The film is modelled by 7 cubic, periodic and stoichiometric cells of 161 atoms, with no surface and no hydrogen of their own. A learned potential cooled each from a melt, at 10 K/ps from 1,900 to 700 K, at no pressure. 1 more of this film's cells was dropped for beginning to crystallise. r²SCAN relaxed the cells to zero pressure, though a cube keeps a shear stress of about 1 GPa, and aged them: it put a vacancy (neutral, and +2) or a proton at each O, or a hydride beside each metal atom, relaxed, undid that and relaxed again, and kept any form that was over 0.04 eV lower with no O–O or metal–metal bond. A wider search can still find lower ones. A sputtered or ALD film isn't made so, and its structure may differ.", "known_errors": "At 34 sites r²SCAN's search was repeated with twice the effort and another seed. Of their 60 forms, 49 kept their energy within 0.05 eV. Seven came out lower, by up to 0.4 eV (about 30% of r²SCAN's gap), and four higher, by up to 0.75. Forms in five compositions were relaxed again in cells eight times as large, in r²SCAN at the lower cutoff and with no new search. Some bare vacancies then gave their electrons to the band, and fell by 0.4 to 1.5 eV (30% of r²SCAN's gap or more), so the small cell can hold forms that a film wouldn't. They were all three neutral ones whose filled level lay within 0.3 eV of the conduction edge, three of 13 from there to 0.7, and seven of nine at +1 within 0.6, but none of 13 deeper forms. With electrons kept at the defect, 39 levels moved by 0.05 eV (root mean square; 4% of that gap), and 81 formation energies by 0.06, but 20 others, in which more than five atoms move over 0.5 Å, by 0.18 (15%). At the same structures, 16 r²SCAN levels differed in VASP by 0.04 eV, and 40 formation energies by 0.07 (root mean squares; 3 and 5% of the gap). From each method's conduction edge, 29 levels lay on average 0.57 eV higher in r²SCAN than in the RPA with G₀W₀'s edge, and 0.40 higher in HSE06 (19 and 14% of G₀W₀'s gap). DD-PBE0's and HISS's differed from the RPA's by 2 and 5% of it (root mean squares), though their gaps are 17% wider. Those tests were made before the hydroxyl was searched at −1. With about twice the starts its energy stayed within 0.05 eV at 17 of 24 sites, fell at six, by up to 0.3 eV (about 25% of r²SCAN's gap), and rose at one, by 0.4. A site then also starts from the whole cell's other minima, which lowered about one in eight, by a median of 0.3 eV and up to 1.2. Others may be missed by as much. In cells eight times as large, 20 forms with two electrons trapped beside one H were relaxed again too. Five of the nine whose filled level lay over r²SCAN's conduction edge or within 0.3 eV of it gave them to the band, but none of 11 deeper ones. With their electrons kept, their levels moved by 0.05 eV (root mean square; 3% of r²SCAN's gap). With the hydroxyl, 13 r²SCAN levels differed in VASP by 0.02 eV (2% of the gap), and 11 lay on average 0.57 eV over the RPA's, HSE06's 0.36 over, DD-PBE0's 0.04 under and HISS's 0.06 over (19, 12, 1 and 2% of G₀W₀'s gap). The correction for images puts its whole charge at the H, which by a model of two point charges lowers its level by about 0.02 eV.", "lab_check": "We found no measured thermodynamic level or formation energy of this defect in an amorphous film, so those and their trends with composition are unchecked. r²SCAN and HSE06 make H a shallow donor in crystalline ZnO, In₂O₃ and β-Ga₂O₃, as H or muonium is observed to be, while DD-PBE0 and HISS put its (+1/−1) level 0.3 eV under β-Ga₂O₃'s conduction edge. In dense amorphous InGaZnO₄ each method makes the lowest H⁺ stabler than the lowest H⁻ up to the conduction edge, in all eight cells, and in HSE06 no neutral atom was stable at any of 58 sites, as measured carriers and muons imply. A hydroxyl beside two trapped electrons, which was searched after that check, is stabler than the cell's lowest H⁺ at the edge in one of them in DD-PBE0 and HISS, and in none in r²SCAN or HSE06. With no bar set, H⁻'s filled level there (at the 50 or so sites where it stood out from the valence band) was on average 27% shallower in HSE06 than a measured state that grows with H but may be OH's, and 3 to 6% deeper in HISS and DD-PBE0. Five of hydrogen's harmonic wavenumbers in crystalline ZnO and In₂O₃ were 5.3% from measured ones in r²SCAN (root mean square, with the stretches' anharmonicity taken out), which just misses our bar of 5%. HSE06's gap of amorphous InGaZnO₄ is 21% under measured ones, and DD-PBE0's and HISS's are 8 to 9% over.", "cell": {"atoms": "In28 Ga14 Zn28 O91", "side_Å": 12.76, "film's_density_g/cm³": 6.03}, "site": "cell 5, site 159, an O that was chosen at random, apart from its cell's others", "cell's_gap_eV": {"r²SCAN": 1.16, "HSE06": 2.26, "DD-PBE0": 3.1, "HISS": 3.17, "HSE06, relaxed": 2.3}, "calculated_static_permittivity_in_the_correction": 13.2, "charges": [{"charge": "+1", "starting_structures": "63, of which 20 went to another place or bonding", "hydrogen_is": "a hydroxyl", "hydrogen": [{"nearest_O_Å": 0.98, "next_O_Å": 1.82, "between_those_O_Å": 2.65, "nearest_O's_metals": "In at 2.13 Å (6 O), In at 2.14 Å (6 O)", "Bader_charge_e": 0.6}], "from_the_chosen_site_Å": 4.58, "film's_change": {"furthest_move": "Zn by 1.63 Å", "move_over_0.5_Å": "3 Zn, 6 O and 2 In", "bonds_broken": "4 In–O, 2 Ga–O and 2 Zn–O", "bonds_made": "6 In–O, 1 Ga–O and 5 Zn–O"}, "atoms_within_3.5_Å_xyz": "H 0.00 0.00 0.00; O 0.86 -0.01 0.46; O -1.36 1.15 -0.38; In 0.83 2.01 1.17; Zn -0.17 1.67 -1.90; In 1.65 -1.99 0.62; In -2.52 0.75 1.33; O -0.28 -2.95 0.28; O 1.26 2.61 -0.82; O -1.00 1.73 2.51; O 2.49 -2.04 -1.35", "H's_wavenumbers_cm⁻¹": [3439, 1024, 748], "formation_energy_eV": {"r²SCAN": -1.59, "HSE06": -1.34, "DD-PBE0": -1.01, "HISS": -1.12, "HSE06, relaxed": -1.3}, "of_which_the_images'_correction_in_r²SCAN_eV": 0.08}, {"charge": "0", "searched_without": "any start from the hydroxyl beside trapped electrons, which with one electron may be a form too, and the lowest", "starting_structures": "2, of which 2 gave electrons to the conduction band", "no_form": "r²SCAN found none here, and the hybrids weren't tried."}, {"charge": "−1", "searched_as": "H⁻ on metal", "starting_structures": "45, of which 9 went to another place or bonding and 10 gave electrons to the conduction band", "hydrogen_is": "H on metal", "hydrogen": [{"nearest_O_Å": 2.564, "its_metals": "Zn at 1.67 Å (3 O), Zn at 1.68 Å (4 O)", "Bader_charge_e": -0.41}], "from_the_chosen_site_Å": 2.41, "film's_change": {"furthest_move": "Zn by 0.79 Å", "move_over_0.5_Å": "3 Zn and 2 O", "bonds_broken": "1 In–O and 2 Zn–O", "bonds_made": "1 In–O, 1 Ga–O and 2 Zn–O"}, "atoms_within_3.5_Å_xyz": "H 0.00 0.00 0.00; Zn -0.80 -0.32 -1.43; Zn 0.38 -1.51 0.64; O -2.16 0.74 1.16; O 0.24 -2.10 -1.57; O 0.57 -0.67 2.58; O 1.92 1.78 0.80; O -0.14 1.03 -2.71; O 2.35 -1.73 0.39; O -1.99 -2.33 0.23; O -2.79 0.06 -1.43; In -1.24 0.32 2.90; In 3.22 0.18 0.23", "H's_wavenumbers_cm⁻¹": [1447, 1257, 590], "highest_filled_Kohn–Sham_level_with_over_8%_on_H,_where_near_or_over_the_valence_edge_eV": {"r²SCAN": -0.65, "HSE06": -1.62, "DD-PBE0": -2.43, "HISS": -2.4, "HSE06, relaxed": -1.7}, "formation_energy_eV": {"r²SCAN": 1.31, "HSE06": 1.12, "DD-PBE0": 0.75, "HISS": 0.73, "HSE06, relaxed": 1.08}, "of_which_the_images'_correction_in_r²SCAN_eV": 0.09, "to_add_for_a_free_energy_eV": {"for its H, against 0.05 bar of H₂": {"100 °C": 0.32}}}, {"charge": "−1", "searched_as": "a hydroxyl beside two trapped electrons", "starting_structures": "95, of which 58 gave electrons to the conduction band, 11 went to another place or bonding and 3 trapped their charge elsewhere in the film. The structure given was relaxed from a minimum of another search in this cell", "hydrogen_is": "a hydroxyl", "hydrogen": [{"nearest_O_Å": 0.981, "next_O_Å": 1.75, "between_those_O_Å": 2.66, "nearest_O's_metals": "Zn at 2.03 Å (5 O), Zn at 2.10 Å (4 O), In at 2.29 Å (5 O)", "Bader_charge_e": 0.6}], "trapped_electrons": {"of_the_highest_filled_level": "In with 4 O has 23% (and gains 0.75 e), Zn with 3 O has 15% (and gains 0.26 e)", "closest_of_those_metals": "In–Zn at 2.64 Å, against 3.13 in the perfect film"}, "from_the_chosen_site_Å": 3.19, "film's_change": {"furthest_move": "O by 2.70 Å", "move_over_0.5_Å": "3 O, 3 Zn and 3 In", "bonds_broken": "4 In–O and 4 Zn–O", "bonds_made": "3 In–O, 1 Ga–O and 4 Zn–O"}, "atoms_within_3.5_Å_xyz": "H 0.00 0.00 0.00; O 0.67 -0.47 -0.55; O -1.56 0.09 0.79; Zn -0.50 -0.87 -2.25; Zn 0.50 -2.46 -0.23; In -0.58 -0.65 2.49; In -2.04 2.08 0.40; In 2.92 -0.32 -0.16; O 2.41 1.69 0.34; O -2.42 -0.49 -1.84; In -2.90 -1.41 0.05; O -0.08 3.22 0.74; O 0.19 0.59 -3.32; O -1.52 -3.02 -0.26; O 0.64 1.15 3.14; O 0.58 -2.61 -2.22", "H's_wavenumbers_cm⁻¹": [3373, 979, 830], "trapped_electrons'_Kohn–Sham_level_eV": {"r²SCAN": 0.06, "HSE06": -0.44, "DD-PBE0": -1.18, "HISS": -0.85, "HSE06, relaxed": -0.6}, "formation_energy_eV": {"r²SCAN": 0.62, "HSE06": 0.46, "DD-PBE0": 0.12, "HISS": 0.3, "HSE06, relaxed": 0.42}, "of_which_the_images'_correction_in_r²SCAN_eV": 0.08, "relaxed_at_+1,_in_r²SCAN_at_the_lower_cutoff": {"over_the_form_given_at_+1_eV": 0.41, "film's_furthest_atom_from_its_first_place_Å": 2.75}}], "level_(+1/−1)_from_the_conduction_edge_eV": {"r²SCAN": 1.1, "HSE06": 0.9, "DD-PBE0": 0.56, "HISS": 0.71, "HSE06, relaxed": 0.86}, "that_level_with_each_form_at_−1_eV": {"searched as H⁻ on metal": {"r²SCAN": 1.45, "HSE06": 1.23, "DD-PBE0": 0.88, "HISS": 0.92, "HSE06, relaxed": 1.19}, "searched as a hydroxyl beside two trapped electrons": {"r²SCAN": 1.1, "HSE06": 0.9, "DD-PBE0": 0.56, "HISS": 0.71, "HSE06, relaxed": 0.86}}, "stable_charge_at_the_conduction_edge,_before_any_hop": {"r²SCAN": "+1", "HSE06": "+1", "DD-PBE0": "+1", "HISS": "+1", "HSE06, relaxed": "+1"}, "those_methods_agree_on_it": true, "notes": ["At charge +1, it settled outside the places or the bonding that were searched, and the values are for where it went.", "At charge +1, the film doesn't go back once the defect is undone, but in r²SCAN stays 0.17 eV over where it began.", "In the second form at −1, in r²SCAN, the highest filled level lies over the conduction edge or within 0.3 eV of it, so in a larger cell the band may take its electrons.", "In the second form at −1, the film doesn't go back once the defect is undone, but in r²SCAN stays 1.16 eV over where it began."], "note_on_the_runs": "A run of rough relaxations has up to four, with the time of all and the steps of the longest.", "run_times": ["rough r²SCAN relaxations of a search, in our DFT code, 31 runs (161 to 162 atoms): 73 to 532 s each on 8 vCPUs (AMD EPYC).", "relaxations with a learned potential, and not DFT, 2 runs (162 atoms): 6 s each on one shared H100.", "rough r²SCAN relaxations of a search, in our DFT code, 33 runs (161 to 162 atoms): 76 to 2,972 s each on 4 vCPUs (AMD EPYC, Intel Xeon).", "r²SCAN relaxation and single point, in our DFT code, 7 runs (161 to 162 atoms): 200 to 593 s each on 8 vCPUs (AMD EPYC, Intel Xeon).", "single points in HSE06, DD-PBE0, HISS, with the search for lower states, in our DFT code, 2 runs (162 atoms): 46 s each on one H100.", "HSE06 relaxation and single point, in our DFT code, 2 runs (162 atoms): 32 to 51 s each on one H100.", "r²SCAN force constants by finite differences, in our DFT code, 3 runs (162 atoms): 204 to 541 s each on 8 vCPUs (AMD EPYC, Intel Xeon).", "single points in HSE06, DD-PBE0, HISS, with the search for lower states, in our DFT code, 2 runs (161 to 162 atoms): 37 to 45 s each on one H200.", "HSE06 relaxation and single point, in our DFT code, 2 runs (161 to 162 atoms): 20 to 24 s each on one H200.", "the molecule H₂ in each method, in our DFT code (2 atoms): 104 s on one H200.", "single points in r²SCAN, HSE06, DD-PBE0, HISS, with the search for lower states, in our DFT code (161 atoms): 113 s on one H200.", "single points in HSE06, with the search for lower states, in our DFT code (161 atoms): 37 s on one H200."]}